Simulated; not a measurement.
{"series": "Ions by the loss of O from NbO(OMe)ₙ, in the gas", "what_changes": "the number of OMe ligands, n", "about": "These values are gathered from the members' own records, and the series may have further members that aren't given here. A pair of members is compared in the methods that have both. The methods disagree on it if two put it in opposite orders, each by more than any stated margin, and it's otherwise too close to tell if one is within that margin. Signs are counted likewise. A percentage is null where the mean size is within the margin. Agreement between methods doesn't show that they're right.", "quantities": [{"quantity": "the threshold at 0 K of dissociative attachment, with the electron on what is lost, in eV", "methods_and_checks": ["A threshold is the least energy that an electron has to bring for the parts at rest, with no barrier or resonance calculated, and a negative one means that the step gives out energy. Single points in PySCF, in a triple-zeta basis with diffuse functions (quadruple zeta for CCSD(T)), on ωB97X-D3(BJ) structures, with a shared spin–orbit shift and, unless the value is vertical, zero-point energy. A member may never have been made. Each ion has the lowest form that any start reached. Other isomers weren't searched for, and may lie lower. Thresholds of attachment aren't checked against measurements."], "members": [{"member": "e⁻ + NbO → Nb + O⁻", "note": "ωB97M-V is 0.45 eV from CCSD(T) for this value, so the main value is unsure.", "ωB97M-V": 5.91, "PBE0-D3(BJ)": 5.96, "r²SCAN-D4": 6.04, "B2GP-PLYP-D3(BJ)": 6.42, "CCSD(T)": 6.36}, {"member": "e⁻ + NbO(OMe) → Nb(OMe) + O⁻", "ωB97M-V": 5.94, "PBE0-D3(BJ)": 5.9, "r²SCAN-D4": 6.04, "B2GP-PLYP-D3(BJ)": 6.36, "CCSD(T)": 6.27}, {"member": "e⁻ + NbO(OMe)2 → Nb(OMe)2 + O⁻", "ωB97M-V": 5.66, "PBE0-D3(BJ)": 5.6, "r²SCAN-D4": 5.81, "B2GP-PLYP-D3(BJ)": 5.98, "CCSD(T)": 5.91}, {"member": "e⁻ + NbO(OMe)3 → Nb(OMe)3 + O⁻", "ωB97M-V": 6.03, "PBE0-D3(BJ)": 6.28, "r²SCAN-D4": 6.53, "B2GP-PLYP-D3(BJ)": 6.46}], "agreement": {"margin": 0.05, "all methods": {"on_each_member's_sign": {"agree": 4, "disagree": 0}, "on_each_pair's_order": {"agree": 4, "disagree": 0, "too_close_to_tell": 2}}, "PBE0-D3(BJ) against ωB97M-V": {"on_each_member's_sign": {"agree": 4, "disagree": 0}, "on_each_pair's_order": {"agree": 5, "disagree": 0, "too_close_to_tell": 1}, "mean_difference": 0.05, "mean_absolute_difference_as_percent_of_the_mean_size": 1.7, "mean_absolute_difference_in_changes_between_members_as_percent_of_their_mean_size": 89.5}, "r²SCAN-D4 against ωB97M-V": {"on_each_member's_sign": {"agree": 4, "disagree": 0}, "on_each_pair's_order": {"agree": 5, "disagree": 0, "too_close_to_tell": 1}, "mean_difference": 0.22, "mean_absolute_difference_as_percent_of_the_mean_size": 3.7, "mean_absolute_difference_in_changes_between_members_as_percent_of_their_mean_size": 107.0}, "B2GP-PLYP-D3(BJ) against ωB97M-V": {"on_each_member's_sign": {"agree": 4, "disagree": 0}, "on_each_pair's_order": {"agree": 4, "disagree": 0, "too_close_to_tell": 2}, "mean_difference": 0.42, "mean_absolute_difference_as_percent_of_the_mean_size": 7.1, "mean_absolute_difference_in_changes_between_members_as_percent_of_their_mean_size": 50.9}, "CCSD(T) against ωB97M-V": {"on_each_member's_sign": {"agree": 3, "disagree": 0}, "on_each_pair's_order": {"agree": 2, "disagree": 0, "too_close_to_tell": 1}, "mean_difference": 0.343, "mean_absolute_difference_as_percent_of_the_mean_size": 5.9, "mean_absolute_difference_in_changes_between_members_as_percent_of_their_mean_size": 71.4}}}, {"quantity": "the threshold at 0 K of dissociative ionisation, in eV", "methods_and_checks": ["A threshold is the least energy that an electron has to bring for the parts at rest, with no barrier or resonance calculated, and a negative one means that the step gives out energy. Single points in PySCF, in a triple-zeta basis with diffuse functions (quadruple zeta for CCSD(T)), on ωB97X-D3(BJ) structures, with a shared spin–orbit shift and, unless the value is vertical, zero-point energy. A member may never have been made. Each ion has the lowest form that any start reached. Other isomers weren't searched for, and may lie lower. The check that follows covers only the members that are marked as within it. On 16 measured thresholds of dissociative ionisation (of halomethanes, three hydrides and three carbonyls), ωB97M-V is off by a mean of 0.25 eV (2.1%), which passes the limit of 3% that was set beforehand, as do its trends."], "members": [{"member": "e⁻ + NbO → Nb⁺ + O + 2 e⁻", "note": "ωB97M-V is 0.55 eV from CCSD(T) for this value, so the main value is unsure. CCSD(T) is unsure, since its triples move it by 0.77 eV for this value. Its own record has more doubts.", "ωB97M-V": 13.96, "PBE0-D3(BJ)": 14.2, "r²SCAN-D4": 14.6, "B2GP-PLYP-D3(BJ)": 14.46, "CCSD(T)": 14.51}, {"member": "e⁻ + NbO(OMe) → Nb(OMe)⁺ + O + 2 e⁻", "ωB97M-V": 13.48, "PBE0-D3(BJ)": 13.44, "r²SCAN-D4": 13.74, "B2GP-PLYP-D3(BJ)": 13.71, "CCSD(T)": 13.7}, {"member": "e⁻ + NbO(OMe)2 → Nb(OMe)2⁺ + O + 2 e⁻", "note": "ωB97M-V is 0.39 eV from CCSD(T) for this value, so the main value is unsure.", "ωB97M-V": 13.71, "PBE0-D3(BJ)": 13.73, "r²SCAN-D4": 14.27, "B2GP-PLYP-D3(BJ)": 14.02, "CCSD(T)": 14.1}, {"member": "e⁻ + NbO(OMe)3 → Nb(OMe)3⁺ + O + 2 e⁻", "ωB97M-V": 13.3, "PBE0-D3(BJ)": 13.2, "r²SCAN-D4": 13.43, "B2GP-PLYP-D3(BJ)": 13.43}], "agreement": {"margin": 0.05, "all methods": {"on_each_member's_sign": {"agree": 4, "disagree": 0}, "on_each_pair's_order": {"agree": 6, "disagree": 0}}, "PBE0-D3(BJ) against ωB97M-V": {"on_each_member's_sign": {"agree": 4, "disagree": 0}, "on_each_pair's_order": {"agree": 6, "disagree": 0}, "mean_difference": 0.03, "mean_absolute_difference_as_percent_of_the_mean_size": 0.7, "mean_absolute_difference_in_changes_between_members_as_percent_of_their_mean_size": 48.9}, "r²SCAN-D4 against ωB97M-V": {"on_each_member's_sign": {"agree": 4, "disagree": 0}, "on_each_pair's_order": {"agree": 6, "disagree": 0}, "mean_difference": 0.397, "mean_absolute_difference_as_percent_of_the_mean_size": 2.9, "mean_absolute_difference_in_changes_between_members_as_percent_of_their_mean_size": 82.8}, "B2GP-PLYP-D3(BJ) against ωB97M-V": {"on_each_member's_sign": {"agree": 4, "disagree": 0}, "on_each_pair's_order": {"agree": 6, "disagree": 0}, "mean_difference": 0.292, "mean_absolute_difference_as_percent_of_the_mean_size": 2.1, "mean_absolute_difference_in_changes_between_members_as_percent_of_their_mean_size": 53.8}, "CCSD(T) against ωB97M-V": {"on_each_member's_sign": {"agree": 3, "disagree": 0}, "on_each_pair's_order": {"agree": 3, "disagree": 0}, "mean_difference": 0.387, "mean_absolute_difference_as_percent_of_the_mean_size": 2.8, "mean_absolute_difference_in_changes_between_members_as_percent_of_their_mean_size": 68.7}}}, {"quantity": "the threshold at 0 K of dissociative attachment, with the electron on what remains, in eV", "methods_and_checks": ["A threshold is the least energy that an electron has to bring for the parts at rest, with no barrier or resonance calculated, and a negative one means that the step gives out energy. Single points in PySCF, in a triple-zeta basis with diffuse functions (quadruple zeta for CCSD(T)), on ωB97X-D3(BJ) structures, with a shared spin–orbit shift and, unless the value is vertical, zero-point energy. A member may never have been made. Each ion has the lowest form that any start reached. Other isomers weren't searched for, and may lie lower. Thresholds of attachment aren't checked against measurements."], "members": [{"member": "e⁻ + NbO → Nb⁻ + O", "note": "One determinant may give only part of the spin–orbit lowering of the free Nb⁻, so thresholds that produce it may be too high.", "ωB97M-V": 6.67, "PBE0-D3(BJ)": 6.84, "r²SCAN-D4": 7.06, "B2GP-PLYP-D3(BJ)": 7.12, "CCSD(T)": 6.9}, {"member": "e⁻ + NbO(OMe) → Nb(OMe)⁻ + O", "ωB97M-V": 6.71, "PBE0-D3(BJ)": 6.77, "r²SCAN-D4": 7.06, "B2GP-PLYP-D3(BJ)": 7.13, "CCSD(T)": 6.84}, {"member": "e⁻ + NbO(OMe)2 → Nb(OMe)2⁻ + O", "note": "In the reference determinant of B2GP-PLYP-D3(BJ), Nb(OMe)2⁻ is a mixture of spins (⟨S²⟩ is 2.31, against 2.00 for a pure triplet), which makes B2GP-PLYP-D3(BJ) less sure.", "ωB97M-V": 6.56, "PBE0-D3(BJ)": 6.66, "r²SCAN-D4": 7.05, "B2GP-PLYP-D3(BJ)": 6.95, "CCSD(T)": 6.76}, {"member": "e⁻ + NbO(OMe)3 → Nb(OMe)3⁻ + O", "note": "In the reference determinant of B2GP-PLYP-D3(BJ), Nb(OMe)3⁻ is a mixture of spins (⟨S²⟩ is 1.38, against 0.75 for a pure doublet), which makes B2GP-PLYP-D3(BJ) less sure.", "ωB97M-V": 7.49, "PBE0-D3(BJ)": 7.51, "r²SCAN-D4": 7.81, "B2GP-PLYP-D3(BJ)": 7.99}], "agreement": {"margin": 0.05, "all methods": {"on_each_member's_sign": {"agree": 4, "disagree": 0}, "on_each_pair's_order": {"agree": 3, "disagree": 0, "too_close_to_tell": 3}}, "PBE0-D3(BJ) against ωB97M-V": {"on_each_member's_sign": {"agree": 4, "disagree": 0}, "on_each_pair's_order": {"agree": 5, "disagree": 0, "too_close_to_tell": 1}, "mean_difference": 0.0875, "mean_absolute_difference_as_percent_of_the_mean_size": 1.3, "mean_absolute_difference_in_changes_between_members_as_percent_of_their_mean_size": 17.3}, "r²SCAN-D4 against ωB97M-V": {"on_each_member's_sign": {"agree": 4, "disagree": 0}, "on_each_pair's_order": {"agree": 3, "disagree": 0, "too_close_to_tell": 3}, "mean_difference": 0.387, "mean_absolute_difference_as_percent_of_the_mean_size": 5.7, "mean_absolute_difference_in_changes_between_members_as_percent_of_their_mean_size": 19.4}, "B2GP-PLYP-D3(BJ) against ωB97M-V": {"on_each_member's_sign": {"agree": 4, "disagree": 0}, "on_each_pair's_order": {"agree": 5, "disagree": 0, "too_close_to_tell": 1}, "mean_difference": 0.44, "mean_absolute_difference_as_percent_of_the_mean_size": 6.4, "mean_absolute_difference_in_changes_between_members_as_percent_of_their_mean_size": 12.7}, "CCSD(T) against ωB97M-V": {"on_each_member's_sign": {"agree": 3, "disagree": 0}, "on_each_pair's_order": {"agree": 2, "disagree": 0, "too_close_to_tell": 1}, "mean_difference": 0.187, "mean_absolute_difference_as_percent_of_the_mean_size": 2.8, "mean_absolute_difference_in_changes_between_members_as_percent_of_their_mean_size": 66.7}}}]}